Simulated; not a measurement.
{"film": "amorphous In–Hf oxide (In:Hf = 5:1)", "defect": "one H in an oxygen vacancy", "series": "Single H atoms in oxygen vacancies in amorphous In–Hf oxide (In:Hf = 5:1), from site to site", "method": "Plane-wave PAW DFT in our DFT code, at the one k-point (¼, ¼, ¼) and at the film's own fixed lattice. r²SCAN found the structures, with the middle of a smooth cutoff at 330 eV in the searches and then at 540 eV. HSE06, DD-PBE0 and HISS are single points at those structures, at 510 eV. DD-PBE0 has 1/ε∞ = 0.243 of exact exchange, by the film's calculated ε∞, and HISS is a double range-separated hybrid. An even number of electrons was relaxed without spin, and then tested for a lower magnetic state in r²SCAN, but in the hybrids only at saddles with a narrow gap. \"HSE06, relaxed\" is no single point, but has each structure converged again in HSE06. At each charge DFT relaxed starting structures about the site, and for a full shell that stayed there a learned potential proposed more. The lowest form at the site was taken, which needn't be the lowest in the cell. Where hops were searched, it then settled, step by step, into any lower minimum that it reaches with its electrons kept, either over less than 0.2 eV or, if that minimum is no hop away, by a way no higher than its lowest hop. Values are for the settled form unless they say otherwise. Only forms with the H on metal were searched, and a hydroxyl beside trapped electrons may lie lower, as one did by 1.1 eV in r²SCAN in a cell of amorphous SnO₂. Further electrons count as the defect's if a metal within 4.2 Å of the H has a good share of them, so their trap may be a new bond beside it. Some starts at −1 moved metals, an O or the H by 1 to 3 Å to make room for one, and how fast such a form arises is unknown. The learned potential followed up only the first round of those starts, and only where that gave a new or lower form. A formation energy has the Fermi level at the conduction edge, counts O from ½O₂ and H from ½H₂ at rest, and has Kumagai and Oba's correction for a charge's images. A level (q/q′) is the Fermi level at which those charges tie. Levels are counted from the same method's conduction edge in the perfect cell, with its atoms at rest, so a negative one is in the gap and a positive one in the band. That edge is at Γ, from a 2×2×2 mesh. Electrons that spread over more than a quarter of the atoms are the band's, and give no value. Atoms' shares and charges, lengths and harmonic wavenumbers are r²SCAN's. A free energy adds the ideal gas and three modes for each atom that comes or goes, and no other change in the film's vibrations or edges. To see whether the glass itself had relaxed, each full shell's form was undone, with any missing O put back in the best of up to 25 holes. A form one hop away wasn't, and may include such a gain. It's the end of one of the lowest few hops, and others may end lower. A metal counts as bonded to O and to H within 2.65 and 2.45 Å for In and 2.75 and 2.45 Å for Hf. A bond to O is broken or made if it passes that by 0.15 Å on both sides. Coordinates are in Å from the O, the vacant site, the H or the middle of two H.", "film's_making": "The film is modelled by 6 cubic and periodic cells of 155 atoms, with no surface and no hydrogen of their own. They're fully oxidised (In at +3, Hf at +4), so no cation dopes them, and they have no carriers. A learned potential cooled each from a melt, at 30 K/ps from 1,900 to 700 K, at no pressure. Its cations began mixed at random, and cells so small can't show whether they would separate. 5 more of this film's cells were dropped for beginning to crystallise. r²SCAN relaxed the cells to zero pressure, though a cube keeps a shear stress, mostly of 1 to 2 GPa, and aged them: it put a vacancy (neutral, and +2) or a proton at each O, or a hydride beside each metal atom, relaxed, undid that and relaxed again, and kept forms that were over 0.04 eV lower with no O–O or metal–metal bond. A wider search can still find lower ones. A sputtered or ALD film isn't made so, and its structure may differ.", "known_errors": "A random sample of defects was repeated, across some tens of amorphous oxides of In or Sn with various other cations. At the same structures, 34 r²SCAN levels differed in VASP by 0.03 eV, and 70 formation energies by 0.05 (root mean squares; 2 and 4% of the gap). From each method's conduction edge, 136 levels lay on average 0.53 eV higher in r²SCAN than in the RPA with G₀W₀'s edge, and 0.38 higher in HSE06 (20 and 14% of G₀W₀'s gap). DD-PBE0's and HISS's differed from the RPA's by 2 and 4% of it (root mean squares), though their gaps are 19 and 23% wider. None of those was a one-electron level, or that of a hydroxyl's own search. The following tests are of the same methods in amorphous In–Ga–Zn oxides, and not in this film. At 34 sites r²SCAN's search was repeated with twice the effort and another seed. Of their 60 forms, 49 kept their energy within 0.05 eV. Seven came out lower, by up to 0.4 eV (about 30% of r²SCAN's gap), and four higher, by up to 0.75. Forms in five compositions were relaxed again in cells eight times as large, in r²SCAN at the lower cutoff and with no new search. Some bare vacancies then gave their electrons to the band, and fell by 0.4 to 1.5 eV (30% of r²SCAN's gap or more), so the small cell can hold forms that a film wouldn't. They were all three neutral ones whose filled level lay within 0.3 eV of the conduction edge, three of 13 from there to 0.7, and seven of nine at +1 within 0.6, but none of 13 deeper forms. With electrons kept at the defect, 39 levels moved by 0.05 eV (root mean square; 4% of that gap), and 81 formation energies by 0.06, but 20 others, in which more than five atoms move over 0.5 Å, by 0.18 (15%). Those tests were made before starts that rearrange the film were added at −1. With about twice the starts, that form's energy then stayed within 0.05 eV at 11 of 16 sites, fell at two, by up to 0.7 eV (about half of r²SCAN's gap), and rose at three, by up to 0.5. In cells eight times as large, 20 forms with two electrons trapped beside one H were relaxed again too. Five of the nine whose filled level lay over r²SCAN's conduction edge or within 0.3 eV of it gave them to the band, but none of 11 deeper ones. With their electrons kept, their levels moved by 0.05 eV (root mean square; 3% of r²SCAN's gap).", "lab_check": "Nothing that this method gives for defects in this film has been checked against measurements. Against six measured amorphous oxides with Sn or Mg, HSE06's gaps were on average 31% too narrow, and HISS's and DD-PBE0's 12 and 15% off (root mean squares). What follows is of the same method in oxides of In, Ga and Zn alone. We found no measured thermodynamic level or formation energy of this defect in an amorphous film, so those and their trends with composition are unchecked. In crystalline ZnO, r²SCAN makes H on an O site a shallow donor, as is observed. Five of hydrogen's harmonic wavenumbers in crystalline ZnO and In₂O₃ were 5.3% from measured ones in r²SCAN (root mean square, with the stretches' anharmonicity taken out), which just misses our bar of 5%. This defect's two were 8% low and 5% high. HSE06's gap of amorphous InGaZnO₄ is 21% under measured ones, and DD-PBE0's and HISS's are 8 to 9% over.", "cell": {"atoms": "In50 Hf10 O95", "side_Å": 12.64, "film's_density_g/cm³": 7.47}, "site": "cell 1, site 90 (In3Hf), an O that was chosen at random, apart from its cell's others", "that_O_in_the_perfect_film": {"its_metals_(and_how_many_O_each_has)": "In at 2.10 Å (6 O), In at 2.12 Å (6 O), Hf at 2.13 Å (5 O), In at 2.64 Å (5 O)", "Bader_charge_e": -1.32, "electron's_potential_energy_over_the_mean_at_O_eV": 0.09, "atoms_within_3.5_Å_xyz": "O 0.00 0.00 0.00; In -0.59 -0.02 -2.01; In 1.79 -0.92 0.67; Hf -1.19 -0.62 1.66; O -1.18 1.58 1.63; In -0.34 2.61 0.02; O 0.01 -2.25 1.55; O -2.53 -0.45 -0.97; O 0.19 2.09 -1.97; O 2.04 0.87 1.86; O 2.94 0.07 -0.88; O 1.75 -2.52 -0.78; O 1.32 -0.15 -3.09; In 2.31 1.92 -1.66"}, "cell's_gap_eV": {"r²SCAN": 1.62, "HSE06": 2.54, "DD-PBE0": 3.18, "HISS": 3.42, "HSE06, relaxed": 2.63}, "calculated_static_permittivity_in_the_correction": 18.2, "charges": [{"charge": "+1", "starting_structures": "28", "hydrogen_is": "H on metal", "hydrogen": [{"nearest_O_Å": 2.585, "its_metals": "In at 1.91 Å (5 O), In at 1.99 Å (5 O)", "Bader_charge_e": -0.5}], "from_the_chosen_site_Å": 0.29, "film's_change": {"furthest_move": "O by 0.62 Å", "move_over_0.5_Å": "1 O", "bonds_broken": "1 In–O", "bonds_made": "2 In–O"}, "atoms_within_3.5_Å_xyz": "H 0.00 0.00 0.00; In -0.65 0.11 -1.79; In 1.58 -0.80 0.89; Hf -1.52 -0.49 1.90; O -2.49 -0.31 -0.61; O -0.21 -1.98 1.70; O -1.30 1.64 1.60; O 1.65 1.10 1.92; O 0.10 2.21 -1.70; O 2.81 0.18 -0.62; O 1.56 -2.36 -0.58; In -0.40 2.94 0.23; O 1.25 0.02 -2.88; In 2.23 2.03 -1.47", "H's_wavenumbers_cm⁻¹": [1399, 852, 721], "formation_energy_eV": {"r²SCAN": 3.21, "HSE06": 3.17, "DD-PBE0": 3.47, "HISS": 3.83, "HSE06, relaxed": 3.21}, "of_which_the_images'_correction_in_r²SCAN_eV": 0.08, "to_add_for_a_free_energy_eV": {"for its H, against 0.05 bar of H₂": {"100 °C": 0.3, "250 °C": 0.42}, "note": "Those two gases can't be in equilibrium together. In H₂, water sets a far lower potential for O, which wasn't calculated."}}, {"charge": "0", "starting_structures": "11, of which 8 gave electrons to the conduction band", "hydrogen_is": "H on metal", "hydrogen": [{"nearest_O_Å": 2.621, "its_metals": "In at 1.90 Å (4 O), Hf at 2.03 Å (5 O)", "Bader_charge_e": -0.53}], "trapped_electrons": {"of_the_highest_filled_level": "In with 3 O has 36% (and gains 0.54 e), In with 6 O has 6% (and gains 0.08 e)", "closest_of_those_metals": "In–In at 3.26 Å, against 3.27 in the perfect film"}, "from_the_chosen_site_Å": 0.76, "film's_change": {"furthest_move": "O by 1.68 Å", "move_over_0.5_Å": "10 O, 3 In and 1 Hf", "bonds_broken": "6 In–O and 1 Hf–O", "bonds_made": "8 In–O and 1 Hf–O"}, "trapped_electrons'_Kohn–Sham_level_eV": {"r²SCAN": -0.78, "HSE06": -1.3, "DD-PBE0": -1.93, "HISS": -1.9, "HSE06, relaxed": -1.3}, "formation_energy_eV": {"r²SCAN": 4.92, "HSE06": 4.73, "DD-PBE0": 4.75, "HISS": 5.09, "HSE06, relaxed": 4.73}}, {"charge": "−1", "starting_structures": "96, of which 54 gave electrons to the conduction band, 5 trapped their charge elsewhere in the film and 1 went to another place or bonding", "hydrogen_is": "H on metal", "hydrogen": [{"nearest_O_Å": 2.659, "its_metals": "In at 1.91 Å (5 O), Hf at 2.04 Å (5 O)", "Bader_charge_e": -0.54}], "trapped_electrons": {"of_the_highest_filled_level": "In with 3 O has 27% (and gains 0.75 e), In with 6 O has 14% (and gains 0.37 e)", "closest_of_those_metals": "In–In at 2.89 Å, against 3.27 in the perfect film"}, "from_the_chosen_site_Å": 0.8, "film's_change": {"furthest_move": "O by 1.96 Å", "move_over_0.5_Å": "11 O, 2 In and 1 Hf", "bonds_broken": "6 In–O and 1 Hf–O", "bonds_made": "8 In–O and 1 Hf–O"}, "atoms_within_3.5_Å_xyz": "H 0.00 0.00 0.00; In 1.79 -0.64 -0.09; Hf -1.09 -1.02 1.39; O 2.16 1.23 0.96; O 0.22 -2.57 0.67; O -2.04 -0.28 -1.81; O 0.33 -0.54 2.70; O 1.16 -1.68 -1.88; In -0.11 -0.14 -2.87; O -2.01 0.63 2.16; In -0.27 2.97 -0.65; O 0.26 2.08 -2.53", "H's_wavenumbers_cm⁻¹": [1319, 1048, 752], "trapped_electrons'_Kohn–Sham_level_eV": {"r²SCAN": -0.72, "HSE06": -1.27, "DD-PBE0": -1.89, "HISS": -1.79, "HSE06, relaxed": -1.33}, "formation_energy_eV": {"r²SCAN": 4.66, "HSE06": 4.26, "DD-PBE0": 3.98, "HISS": 4.3, "HSE06, relaxed": 4.22}, "of_which_the_images'_correction_in_r²SCAN_eV": 0.07, "to_add_for_a_free_energy_eV": {"note": "Those two gases can't be in equilibrium together. In H₂, water sets a far lower potential for O, which wasn't calculated."}}], "level_(+1/−1)_from_the_conduction_edge_eV": {"r²SCAN": 0.73, "HSE06": 0.55, "DD-PBE0": 0.26, "HISS": 0.24, "HSE06, relaxed": 0.51}, "stable_charge_at_the_conduction_edge,_before_any_hop": {"r²SCAN": "+1", "HSE06": "+1", "DD-PBE0": "+1", "HISS": "+1", "HSE06, relaxed": "+1"}, "those_methods_agree_on_it": true, "formation_energy_of_this_site's_vacancy_with_no_H,_before_any_settling_elsewhere,_by_charge_eV": {"+2": {"r²SCAN": 3.12, "HSE06": 3.29, "DD-PBE0": 3.89, "HISS": 4.47}, "0": {"r²SCAN": 3.81, "HSE06": 3.42, "DD-PBE0": 3.45, "HISS": 3.83, "HSE06, relaxed": 3.42}}, "energy_of_filling_it_from_H₂,_for_each_H,_with_electrons_at_the_conduction_edge_eV": {"from charge 0 to +1": {"r²SCAN": -0.6, "HSE06": -0.25, "DD-PBE0": 0.02, "HISS": -0.01, "HSE06, relaxed": -0.21}, "from charge +2 to +1": {"r²SCAN": 0.08, "HSE06": -0.12, "DD-PBE0": -0.42, "HISS": -0.65}}, "notes": ["At charge −1, the film doesn't go back once the defect is undone, but in r²SCAN stays 0.12 eV over where it began."], "note_on_the_runs": "A run of rough relaxations has up to four, with the time of all and the steps of the longest.", "run_times": ["rough r²SCAN relaxations of a search, in our DFT code, 57 runs (155 atoms): 134 to 2,073 s each on 4 vCPUs (AMD EPYC, AMD EPYC 9755, Intel Xeon).", "relaxations with a learned potential, and not DFT, 2 runs (155 atoms): 7 s each on one shared H100.", "r²SCAN relaxation and single point, in our DFT code, 7 runs (155 atoms): 228 to 508 s each on 8 vCPUs (AMD EPYC, AMD EPYC 9755, Intel Xeon).", "single points in HSE06, DD-PBE0, HISS, with the search for lower states, in our DFT code, 2 runs (155 atoms): 863 to 4,561 s each on 16 vCPUs (AMD EPYC).", "HSE06 relaxation and single point, in our DFT code, 2 runs (155 atoms): 506 to 1,922 s each on 16 vCPUs (AMD EPYC).", "single points in HSE06, DD-PBE0, HISS, with the search for lower states, in our DFT code, 4 runs (155 atoms): 42 to 99 s each on one H100.", "HSE06 relaxation and single point, in our DFT code, 4 runs (155 atoms): 22 to 40 s each on one H100.", "r²SCAN force constants by finite differences, in our DFT code, 3 runs (155 atoms): 161 to 433 s each on 8 vCPUs (AMD EPYC, Intel Xeon).", "the molecule O₂ in each method, in our DFT code (2 atoms): 53 s on one H200.", "the molecule H₂ in each method, in our DFT code (2 atoms): 69 s on one H200.", "single points in r²SCAN, HSE06, DD-PBE0, HISS, with the search for lower states, in our DFT code (155 atoms): 121 s on one H100.", "single points in HSE06, with the search for lower states, in our DFT code (155 atoms): 41 s on one H100."]}